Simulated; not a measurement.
{"formula": "CuSO4·5H2O", "space_group": "P-1", "property": "relaxed structure and ground state", "method": {"name": "vdW-DF2", "program": "VASP 6.6.1", "in_general": "The crystal is relaxed with density functional theory in VASP, a plane-wave PAW code, using vdW-DF2, a nonlocal van der Waals functional, with spin. DFT starts from a learned potential's guess (PET-MAD or PET-OMat) where that lies near the starting structure, and from the starting structure too where the guess goes far. A few collinear magnetic orders are tried wherever a moment survives, and the relaxation keeps the starting symmetry unless such an order lowers it. All this is at 0 K, for perfectly ordered crystals, without zero-point energy, spin–orbit coupling or a Hubbard U. VASP gives the energies, forces and stresses, and our own optimiser moves the atoms and the cell, with the stress corrected for the finite cutoff."}, "values": {"volume_Å3_per_atom": 9.16, "density_g_per_cm3": 2.16, "formation_energy_eV_per_atom": -1.004, "band_gap_eV": 0.72, "least_direct_gap_eV": 0.74, "magnetic_order": "ferromagnetic", "net_spin_moment_μB_per_formula_unit": 1.0, "largest_atomic_spin_moment_μB": 0.69}, "structure": {"cell": {"a": 6.11, "b": 6.155, "c": 10.965, "alpha": 77.91, "beta": 82.34, "gamma": 73.08}, "sites": [["Cu", "1a", 0, 0, 0], ["Cu", "1g", 0, 0.5, 0.5], ["H", "2i", 0.0653, 0.2011, 0.7015], ["H", "2i", 0.1215, 0.3045, 0.0946], ["H", "2i", 0.1539, 0.6428, 0.8842], ["H", "2i", 0.23, 0.7818, 0.5166], ["H", "2i", 0.2386, 0.6078, 0.6472], ["H", "2i", 0.3137, 0.8935, 0.3119], ["H", "2i", 0.313, 0.1728, 0.6254], ["H", "2i", 0.3452, 0.0893, 0.3741], ["H", "2i", 0.3324, 0.1844, 0.8733], ["H", "2i", 0.4208, 0.9038, 0.8869], ["S", "2i", 0.3859, 0.5039, 0.2172], ["O", "2i", 0.0153, 0.7249, 0.9314], ["O", "2i", 0.1396, 0.6932, 0.5788], ["O", "2i", 0.1455, 0.2056, 0.6174], ["O", "2i", 0.2205, 0.741, 0.1906], ["O", "2i", 0.2853, 0.0394, 0.8903], ["O", "2i", 0.3412, 0.3912, 0.3502], ["O", "2i", 0.3685, 0.3552, 0.1274], ["O", "2i", 0.3803, 0.9197, 0.3825], ["O", "2i", 0.3701, 0.4688, 0.799]], "relaxed_in": "vdW-DF2", "starting_structure": "a calculated one from the Materials Project", "before_relaxation": {"space_group": "P-1", "cell": {"a": 5.971, "b": 6.057, "c": 10.837, "alpha": 77.61, "beta": 82.36, "gamma": 72.98}, "sites": [["Cu", "1a", 0, 0, 0], ["Cu", "1g", 0, 0.5, 0.5], ["H", "2i", 0.0646, 0.2029, 0.7028], ["H", "2i", 0.1204, 0.3038, 0.0991], ["H", "2i", 0.1644, 0.6391, 0.8808], ["H", "2i", 0.2358, 0.7827, 0.5094], ["H", "2i", 0.2543, 0.6005, 0.6419], ["H", "2i", 0.3062, 0.9056, 0.3048], ["H", "2i", 0.3226, 0.1673, 0.6273], ["H", "2i", 0.3368, 0.1042, 0.3695], ["H", "2i", 0.3431, 0.1832, 0.8766], ["H", "2i", 0.4307, 0.8949, 0.8927], ["S", "2i", 0.3771, 0.5081, 0.215], ["O", "2i", 0.0192, 0.7419, 0.9169], ["O", "2i", 0.1484, 0.6884, 0.5745], ["O", "2i", 0.1497, 0.2063, 0.6179], ["O", "2i", 0.2046, 0.7436, 0.1898], ["O", "2i", 0.2965, 0.0344, 0.9039], ["O", "2i", 0.3361, 0.3913, 0.3482], ["O", "2i", 0.3619, 0.3593, 0.1246], ["O", "2i", 0.3739, 0.93, 0.3772], ["O", "2i", 0.3785, 0.4588, 0.8023]]}}, "measured": ["Measured at an unlisted temperature: a = 5.986 Å, b = 6.141 Å, c = 10.736 Å, α = 77.33°, β = 82.27° and γ = 72.57° (Bacon and Titterton, Zeitschrift für Kristallographie, 1975; COD 9008253). The relaxed volume is 5.0% larger. In the measured cell, the relaxed fractional coordinates put every atom within 0.19 Å of its measured place."], "notes_on_the_results": {"notes": ["Relaxed CuSO₄·5H₂O: space group P-1, 42 atoms in the primitive cell, 9.16 Å³ per atom, 2.16 g/cm³", "Neighbours: Cu1 and Cu2 have 6 O (4 at 1.97 to 2.03 and 2 at 2.50 to 2.61 Å). H1, H4, H5, H7, H8, H9 and H10 have 1 O at 0.98 to 1.00 Å, and face 1 O at 1.75 to 1.96 Å (O–H···O 150 to 171°). H2 and H3 have 1 O at 0.99 Å, and face 1 O at 1.72 to 1.74 Å (O–H···O 171 to 175°). H6 has 1 O at 0.98 Å, and faces 1 O at 2.00 Å (O–H···O 163°). S has 4 O (1 at 1.50, 2 at 1.51 and 1 at 1.53 Å). O1, O2, O3 and O5 have 2 H at 0.98 to 1.00 Å (107 to 111° apart) and 1 Cu at 1.97 to 2.03 Å. O4 and O6 have 1 S at 1.50 to 1.51 Å and 1 Cu at 2.50 to 2.61 Å (S–O–Cu 129 to 136°). O7 and O9 have 1 S at 1.51 to 1.53 Å. O8 has 2 H at 0.98 and 0.99 Å (106° apart).", "The strongest bonds, judged by their lengths, form separate CuH₈S₂O₁₂, CuO₄H₈ and H₂O groups, and the shortest contact between those is H–O at 1.72 Å. Between atoms other than H it is Cu–O at 2.61 Å.", "DFT ends in this structure both from the starting structure and from a learned potential's guess.", "Formation energy: −1.004 eV per atom, from fcc Cu (space group Fm-3m), H₂ molecules, orthorhombic S₈ (space group Fddd) and O₂ molecules.", "Magnetism: undecided, since a doubled cell would be over our limit of 80 atoms, and so spins that are one cell apart couldn't be opposed, as in Cu–Cu pairs at 6.11 Å and Cu–Cu pairs at 6.15 Å. The results here are for the lowest order that was found without doubling the cell, which is ferromagnetic, with a net moment of 1.00 μB per formula unit (μ₀M = 0.061 T). There too, the lowest states are too close to rank with confidence. The moments within atomic spheres, whose radii are about 0.4 of each atom's shortest bond and so grow with it, are Cu1 0.69, Cu2 0.68, O2 0.03, O3 0.03 μB.", "This is the lowest state found from three collinear starts. On the structure relaxed from parallel spins, rougher runs with fewer k-points give the states these energies in meV per Cu, by the share of Cu1–Cu2 pairs that are opposed: parallel, 0; all at 5.69 Å, +0.2; no moments, +341. With each relaxed and with the full k-points, the best other state lies 0.2 meV per Cu higher. In the list, the state at +341 is a metal.", "Band gap (vdW-DF2): 0.72 eV, indirect, from the zone-boundary point k = (0, 0.5, 0.5) to the zone-boundary point k = (0.5, 0, 0.5). Both edges belong to the minority spin. The least direct gap within one spin is 0.74 eV, at the zone-boundary point k = (0.5, 0, 0). Here k is in the reciprocal axes of the conventional cell."]}, "run_times": {"this_calculation": ["The learned potential PET-MAD, first guess at the structure, which DFT may not use (42 atoms): 33 s on 4 vCPUs (AMD EPYC).", "VASP, vdW-DF2 single point, 7 runs (42 atoms): from 2.2 min (24 k-points, light settings) to 8.8 min (64 k-points, spin-polarised) on 32 vCPUs, summing to 29 min.", "The learned potential PET-OMat, finite-difference Hessian to precondition DFT's relaxation, 5 runs (42 atoms): 21 to 35 s each on 4 vCPUs, summing to 2.4 min.", "VASP, vdW-DF2 relaxation, 5 runs (42 atoms, spin-polarised): from 7.4 min (18 k-points, 3 steps) to 29 min (32 k-points, 8 steps) on 32 vCPUs, summing to 1.7 h.", "VASP, vdW-DF2 single point with band energies (42 atoms, 60 k-points, bands at 306 k-points, spin-polarised): 48 min on 32 vCPUs (AMD EPYC).", "Together these used 95 vCPU-hours."]}}